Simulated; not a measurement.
{"formula": "Rb2NpO2Br4", "space_group": "C2/m", "property": "orbital make-up of the electronic states", "method": {"name": "r²SCAN+U (U = 1 eV on Np), with Löwdin's projections of the states", "program": "dft", "known_error": "We haven't tested it with a U on an f shell, and without a U another choice of orbitals often changes a share by 10 to 60% of itself, and typically moves a centre by 0.1 eV, or by 0.3 for an early metal's d and 0.7 for a metal's p."}, "notes": ["The DFT code projects the states on free atoms' orbitals, made orthogonal by Löwdin's method, and our own script averages over energy, so counts and shares are approximate.", "A shell's centre is the mean energy of the middle 80% of its filled states, over all its element's atoms, and its marks are the means around their 10% and 90% points. Its count includes its share of the bonds, so a formally empty shell has one too.", "What a shell has below the lowest energy that is counted, as in the 2s bands of N, O and F, is left out, so its count can be short.", "Energies are from the valence-band top, and states are counted down to −12 eV, or −17 for Rb 4p. A shell may have gaps between its marks, so its centre is a mean and needn't be a level. Weight in a distant band can pull a mark far out, and the centre too.", "The U lowers the filled states of the shell that it acts on and raises the empty ones, so these figures depend on its size.", "In reality the 5f states of Np are much changed by spin–orbit coupling and by correlation, which are left out, so their figures are only a rough guide.", "The shares of the highest filled and the lowest empty state are means over any states that are degenerate with them. Those within 0.3 eV can differ, since a flatter band nearby can outweigh that state.", "The rest of the states lies in shells that aren't named, such as most elements' outer s, or in no orbital, as between the atoms. Most metals' empty p shells aren't projected on, so their neighbours' counts and shares take in part of that weight.", "The d shell of Np is wide enough to take in part of the neighbours' states, so its weight in the filled states can be too high.", "These states are calculated without spin–orbit coupling, which would split Br 4p and Rb 4p.", "The remaining notes are on the crystal's structure and ground state.", "The ground state's moments on neptunium are the spins alone, without the orbital moments that spin–orbit coupling brings. The real moments on neptunium, and their order, may be quite different, or they may vanish.", "With spin–orbit coupling a gap in r²SCAN+U is usually too narrow, so it needn't be nearer the real one than the gap without.", "r²SCAN+U can choose the wrong magnetic order, or give one to a crystal that really has none."], "caution": "The crystal's structure or ground state is in some doubt; see the notes after the results.", "values": {"filled_shells": {"Rb 4p": {"electrons_per_atom": 6.0, "centre_eV": -9.0, "lower_mark_eV": -9.1, "upper_mark_eV": -9.0}, "Np 6d": {"electrons_per_atom": 1.8, "centre_eV": -2.82, "lower_mark_eV": -3.5, "upper_mark_eV": -1.3}, "Np 5f": {"electrons_per_atom": 3.9, "centre_eV": -1.53, "lower_mark_eV": -2.7, "upper_mark_eV": -0.3}, "O 2p": {"electrons_per_atom": 4.3, "centre_eV": -3.02, "lower_mark_eV": -4.1, "upper_mark_eV": -1.7}, "Br 4p": {"electrons_per_atom": 5.5, "centre_eV": -0.86, "lower_mark_eV": -1.8, "upper_mark_eV": -0.2}}, "shares_within_0.3_eV_of_the_valence_band_top_percent": {"Br 4p": 81, "Np 5f": 15, "O 2p": 3, "the rest": 1}, "shares_within_0.3_eV_of_the_conduction_band_bottom_percent": {"Np 5f": 85, "Br 4p": 13, "O 2p": 1, "the rest": 1}, "shares_of_the_highest_filled_state_percent": {"Br 4p": 100}, "shares_of_the_lowest_empty_state_percent": {"Np 5f": 86, "Br 4p": 13, "O 2p": 1, "the rest": 1}}, "structure": {"cell": {"a": 12.138, "b": 7.912, "c": 5.956, "beta": 92.73}, "sites": [["Rb", "4i", 0.3497, 0, 0.244], ["Np", "2a", 0, 0, 0], ["O", "4i", 0.1088, 0, 0.8189], ["Br", "8j", 0.1117, 0.2572, 0.2511]], "relaxed_in": "r²SCAN+U (U = 1 eV on Np)", "starting_structure": "a calculated one, made by putting other elements into a structure from the Materials Project or the Crystallography Open Database and relaxing it with the learned potential PET-OMat"}, "ground_state": {"method": "r²SCAN+U", "program": "dft", "energy_above_hull_meV_per_atom": 40, "magnetic_order": "antiferromagnetic", "kind_of_order_is_decided_in_this_method": false}, "notes_on_the_results": {"notes": ["The highest energy at which Rb 4p holds most of the states is −8.92 eV, and the next band begins 5.40 eV above that.", "The remaining notes are on the crystal's structure and ground state.", "Another structure of this formula, one built by analogy with a form of Cs₂UO₂Br₄, in space group P2_1/c, lies 11 meV per atom below the crystal.", "The magnetic order is undecided, since the lowest states are too close to rank with confidence.", "The gap depends on the order: in r²SCAN+U and on the same k-points, another state, with a net moment of 1.0 μB per formula unit, has a gap that is 0.09 eV narrower.", "The electrons with a U may settle in several states, and this is the lowest that a search found in this cell."]}, "run_times": {"this_property": ["r²SCAN+U single point with density of states (18 atoms, 36 k-points, 441-point k-mesh for the density of states, spin-polarised): 3.3 min on 16 vCPUs (AMD EPYC)."]}}